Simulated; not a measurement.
{"formula": "Na2CePuTe4", "space_group": "P2/m", "property": "magnetic ground state among collinear orders", "method": {"name": "r²SCAN+rVV10", "program": "dft", "known_error": "On compounds of Ce, Yb and the actinides in our tests, it told rightly whether a magnet has a net moment or is an antiferromagnet in 29 of 41, and gave moments to 30 of 43 that have no magnetic order."}, "notes": ["The moments are spins alone, and a site's is that within a sphere whose radius is about 0.4 of its atom's shortest bond.", "A label such as Te1 counts that element's sites, in the structure's order.", "r²SCAN leaves the 4f electron of trivalent Ce at the Fermi level, which can make an insulator a metal. A partly filled 4f shell has several states in r²SCAN, and a calculation can end in one that is up to 0.1 eV per atom above the lowest.", "A partly filled 5f shell has several states in r²SCAN, and a calculation can end in one that is up to 0.1 eV per atom above the lowest, with another gap and another ranking of the magnetic orders.", "The moments on plutonium are the spins alone, without the orbital moment, which opposes the spin and is usually as large or larger. The real moments on plutonium, and their order, may be quite different, or they may vanish. With five 5f electrons plutonium's real moment is about 1 μB at most, and with six it is zero, so a larger spin here doesn't mean a larger real moment.", "Spin–orbit coupling, which is left out, splits the 5f bands of plutonium, and may change the band gap markedly.", "Beside the open 4f shell of trivalent Ce, Eu or Yb, the gap in r²SCAN+rVV10 usually opens at the 4f levels, and was 4 to 8 times too narrow in our tests on five oxides.", "The moment on Ce is the spin alone, without the orbital moment, which opposes the spin and is usually larger."], "caution": "Some of these results are doubtful; see the notes after them.", "structure": {"cell": {"a": 7.867, "b": 4.555, "c": 7.817, "beta": 109.64}, "sites": [["Na", "1a", 0, 0, 0], ["Na", "1e", 0.5, 0.5, 0], ["Ce", "1f", 0, 0.5, 0.5], ["Pu", "1g", 0.5, 0, 0.5], ["Te", "2m", 0.2509, 0, 0.743], ["Te", "2n", 0.257, 0.5, 0.26]], "relaxed_in": "r²SCAN+rVV10", "starting_structure": "a calculated one from the Alexandria database"}, "values": {"magnetic_order": "antiferromagnetic", "kind_of_order_is_decided_in_this_method": false, "net_moment_μB_per_formula_unit": 0.0, "site_moments_μB": {"Ce": [1.05, -1.05], "Pu": [4.96, -4.96], "Te1": [0.04, -0.04], "Te2": [0.06, -0.06]}, "list_of_orders_from_another_structure_or_filling": [{"order": "spins opposed in all of the Pu–Pu pairs at 4.54 Å, all of the Ce–Ce pairs at 7.81 Å and half of the Ce–Pu pairs at 4.55 Å", "energy_meV_per_magnetic_atom": -24}, {"order": "the ground state's order (spins opposed in none of the Pu–Pu pairs at 4.54 Å, all of the Ce–Ce pairs at 7.81 Å and none of the Ce–Pu pairs at 4.55 Å)", "energy_meV_per_magnetic_atom": -22}, {"order": "spins opposed in none of the Pu–Pu pairs at 4.54 Å, none of the Ce–Ce pairs at 7.81 Å and half of the Ce–Pu pairs at 4.55 Å", "energy_meV_per_magnetic_atom": -5.8}, {"order": "Ce opposed to Pu (spins opposed in none of the Pu–Pu pairs at 4.54 Å, none of the Ce–Ce pairs at 7.81 Å and all of the Ce–Pu pairs at 4.55 Å)", "energy_meV_per_magnetic_atom": -3.4}, {"order": "parallel spins", "energy_meV_per_magnetic_atom": 0}]}, "ground_state": {"method": "r²SCAN+rVV10", "program": "dft", "energy_above_hull_meV_per_atom": 0}, "notes_on_the_results": {"notes": ["By their coarse meshes of k-points, the list's energies can be several meV off.", "The magnetic order is undecided, since the lowest states are too close to rank with confidence. One of them has a net moment of 6.0 μB per formula unit, and the values are for another. Pu spins are parallel out to 4.55 Å, and opposed in all of the Pu–Pu pairs at 7.82 Å and in none at 7.87 Å. Ce spins are parallel out to 4.55 Å, and opposed in all of the Ce–Ce pairs at 7.82 Å and in none at 7.87 Å. The spins form alternating (001) layers, 7.4 Å apart.", "This is the lowest state found from eight collinear starts. The list's distances and energies, per Ce or Pu atom, are from rougher runs with fewer k-points, on the structure to which parallel spins first relaxed. With the full k-points, this state lies 0.4 meV per Ce or Pu atom below parallel spins. The order that is lowest in the list ends 49 meV per Ce or Pu atom above this one. It seems to lack the change of structure that this one has. So that difference may be no coupling of the spins, and the pattern of the opposed spins is in doubt. The list leaves out further states, from −2.9 up.", "Parallel spins gain 94 meV per Ce or Pu atom by a distortion that changes the crystal's symmetry, to which an opposed order led, and the comparison allows for that. Much of that gain may come from another filling of the f orbitals, and not from the atoms' moves.", "The list is from before parallel spins gained 94 meV per Ce or Pu atom, so its differences hold much of that gain, and aren't couplings of the spins.", "Its bands and formation energy have no values with spin–orbit coupling, since the further runs for that didn't find the crystal's gap again, even without the coupling.", "The sizes of their spin moments in μB with the coupling, and in brackets without it, are: Ce 1.02 (1.02), Pu 4.79 (4.98), net 0.99 (0.00) per formula unit."]}}